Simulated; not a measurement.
{"formula": "HfCoRu2C", "space_group": "P4/mmm", "property": "Bader charges", "method": {"name": "r²SCAN, with Bader's analysis of the density", "program": "our DFT code", "known_error": "In our tests on over 100 crystals, our DFT code's and VASP's mean charges of an element differed by 0.01 e in the median, and by about 0.3 e at most, in perchlorates, where our DFT code's match a calculation with all the electrons."}, "notes": ["A Bader charge is not an oxidation state: in a salt it's usually smaller, and in an alloy it also counts how the atoms share the space.", "Our own script averages the atoms' charges, and gives any maximum of the density on a bond between two like atoms of a non-metal or metalloid to those atoms.", "Electrons between the atoms, as in an electride, count as an atom's unless the density has a maximum there.", "The values leave out spin–orbit coupling.", "The remaining notes are on the crystal's structure and ground state.", "r²SCAN puts the magnetic metals Cr, Fe and Co too low in energy beside many of their compounds, so one that has been made can seem unstable, most of all where that element is among its competing phases.", "r²SCAN can give a metal moments that are too large, or that the real one lacks, and can choose the wrong order."], "values": {"mean_charges_e": {"Hf": 1.74, "Co": 0.07, "Ru": -0.37, "C": -1.07}, "mean_basin_volumes_Å3": {"Hf": 12.5, "Co": 11.4, "Ru": 15.9, "C": 7.7}}, "structure": {"cell": {"a": 4.071, "c": 3.833}, "sites": [["Hf", "1a", 0, 0, 0], ["Co", "1c", 0.5, 0.5, 0], ["Ru", "2e", 0, 0.5, 0.5], ["C", "1d", 0.5, 0.5, 0.5]], "relaxed_in": "r²SCAN", "starting_structure": "a calculated one from the Alexandria database"}, "ground_state": {"method": "r²SCAN", "program": "our DFT code", "energy_above_hull_meV_per_atom": 131, "magnetic_order": "ferromagnetic"}, "run_times": {"this_property": ["Our DFT code, r²SCAN single point with Bader charges (5 atoms, 1,296 k-points, spin-polarised): 60 s on 4 vCPUs (AMD EPYC)."]}}